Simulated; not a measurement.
{"formula": "NiPt", "space_group": "P4/nmm", "property": "orbital make-up of the electronic states", "method": {"name": "r²SCAN, with Löwdin's projections of the states", "program": "our DFT code", "known_error": "In our tests on 61 crystals, our DFT code and VASP agreed within 0.05 eV on a centre and 1 point on a share nine times in ten, but another choice of orbitals often changes a share by 10 to 60% of itself, and typically moves a centre by 0.1 eV, or by 0.3 for an early metal's d and 0.7 for a metal's p."}, "notes": ["Our DFT code projects the states on free atoms' orbitals, made orthogonal by Löwdin's method, and our own script averages over energy, so counts and shares are approximate.", "A shell's centre is the mean energy of the middle 80% of its filled states, over all its element's atoms, and its marks are the means around their 10% and 90% points. Its count includes its share of the bonds, so a formally empty shell has one too.", "Energies are from the Fermi level, and states are counted down to −12 eV. A shell may have gaps between its marks, so its centre is a mean and needn't be a level. Weight in a distant band can pull a mark far out, and the centre too.", "Densities of states are of both spins, and are converged to about 5%, except beside narrow peaks and in dips. Those at the Fermi level are averaged over about 0.1 eV, so beside a steep edge they take in its tail.", "The rest of the states lies in shells that aren't named, such as most elements' outer s, or in no orbital, as between the atoms. Most metals' empty p shells aren't projected on, so their neighbours' counts and shares take in part of that weight.", "These states are calculated without spin–orbit coupling, which would split Pt 5d.", "The remaining notes are on the crystal's structure and ground state.", "r²SCAN can give a metal moments that are too large, or that the real one lacks, and can choose the wrong order."], "caution": "The crystal's structure or ground state is in some doubt; see the notes after the results.", "values": {"filled_shells": {"Ni 3d": {"electrons_per_atom": 8.8, "centre_eV": -2.04, "lower_mark_eV": -4.1, "upper_mark_eV": -0.5}, "Pt 5d": {"electrons_per_atom": 9.0, "centre_eV": -3.44, "lower_mark_eV": -6.0, "upper_mark_eV": -0.7}}, "states_at_the_fermi_level_per_eV_per_atom": 0.83, "mean_states_per_eV_per_atom_in_ranges_from_the_fermi_level": {"−1.5 to 0 eV": 1.86, "−0.3 to 0 eV": 1.45, "0 to 0.3 eV": 0.63, "0 to 1.5 eV": 0.59}, "shares_at_the_fermi_level_percent": {"Ni 3d": 52, "Pt 5d": 38, "the rest": 10}, "states_at_the_fermi_level_per_eV_per_atom_of_its_element": {"Ni 3d": 0.87, "Pt 5d": 0.63}}, "structure": {"origin_choice": 2, "cell": {"a": 2.715, "c": 7.082}, "sites": [["Ni", "2c", 0.25, 0.25, 0.1043], ["Pt", "2c", 0.25, 0.25, 0.6476]], "relaxed_in": "r²SCAN", "starting_structure": "a calculated one from the Alexandria database"}, "ground_state": {"method": "r²SCAN", "program": "our DFT code", "energy_above_hull_meV_per_atom": 70, "magnetic_order": "ferromagnetic"}, "notes_on_the_results": {"notes": ["Within 1.5 eV of the Fermi level the density of states, per eV and atom and averaged over about 0.1 eV, is highest (2.43) at −1.00 eV. Within 1.5 eV of the Fermi level it is lowest (0.26) at +1.45 eV.", "The remaining notes are on the crystal's structure and ground state.", "The crystal lies 70 meV per atom above another structure of this formula, one from the Materials Project in space group P4/mmm."]}, "run_times": {"this_property": ["Our DFT code, r²SCAN single point with density of states (4 atoms, 845 k-points, 5,760-point k-mesh for the density of states, spin-polarised): 48 s on 4 vCPUs (AMD EPYC)."]}}